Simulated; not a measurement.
{"formula": "Ba5Ta4O15", "space_group": "P-3m1", "property": "relaxed structure and ground state", "method": {"name": "PBE", "program": "VASP 6.6.1", "in_general": "The crystal is relaxed with density functional theory in VASP, a plane-wave PAW code, using PBE, a GGA functional, with spin. DFT starts from a learned potential's guess (PET-MAD or PET-OMat) where that lies near the starting structure, and from the starting structure too where the guess goes far. A few collinear magnetic orders are tried wherever a moment survives, and the relaxation keeps the starting symmetry unless such an order lowers it. All this is at 0 K, for perfectly ordered crystals, without zero-point energy, spin–orbit coupling, a Hubbard U or long-range dispersion forces. VASP gives the energies, forces and stresses, and our own optimiser moves the atoms and the cell, with the stress corrected for the finite cutoff."}, "values": {"volume_Å3_per_atom": 14.72, "density_g_per_cm3": 7.76, "formation_energy_eV_per_atom": -3.022, "band_gap_eV": 3.15, "least_direct_gap_eV": 3.18, "magnetic_order": "none"}, "structure": {"cell": {"a": 5.84, "c": 11.958}, "sites": [["Ba", "1a", 0, 0, 0], ["Ba", "2d", "1/3", "2/3", 0.2118], ["Ba", "2d", "1/3", "2/3", 0.567], ["Ta", "2c", 0, 0, 0.313], ["Ta", "2d", "1/3", "2/3", 0.8966], ["O", "3e", 0.5, 0, 0], ["O", "6i", 0.1634, 0.8366, 0.3856], ["O", "6i", 0.1688, 0.8312, 0.8098]], "relaxed_in": "PBE", "starting_structure": "a measured one from the Crystallography Open Database", "before_relaxation": {"space_group": "P-3m1", "cell": {"a": 5.789, "c": 11.82}, "sites": [["Ba", "1a", 0, 0, 0], ["Ba", "2d", "1/3", "2/3", 0.2128], ["Ba", "2d", "1/3", "2/3", 0.5696], ["Ta", "2c", 0, 0, 0.3141], ["Ta", "2d", "1/3", "2/3", 0.8971], ["O", "3e", 0.5, 0, 0], ["O", "6i", 0.1641, 0.8359, 0.3841], ["O", "6i", 0.1679, 0.8321, 0.8078]]}}, "measured": ["Measured at 298 K: a = 5.789 Å and c = 11.820 Å (Hojamberdiev et al., Dalton Transactions, 2016; COD 7039792). The relaxed volume is 3.0% larger. In the measured cell, the relaxed fractional coordinates put every atom within 0.04 Å of its measured place."], "notes_on_the_results": {"notes": ["Relaxed Ba₅Ta₄O₁₅: space group P-3m1, 24 atoms in the primitive cell, 14.72 Å³ per atom, 7.76 g/cm³", "Neighbours: Ba1 and Ba2 have 12 O at 2.70 to 3.04 Å [BaO₁₂ cuboctahedron]. Ba3 has 12 O (3 at 2.77, 6 at 2.98 and 3 at 3.35 Å) [BaO₁₂ anticuboctahedron]. Ta1 has 6 O (3 at 1.87 and 3 at 2.25 Å) [TaO₆ octahedron, uneven bonds, angles 82 to 100°]. Ta2 has 6 O (3 at 1.96 and 3 at 2.09 Å) [TaO₆ octahedron, angles 88 to 95°]. O1 has 2 Ta at 2.09 Å (180° apart) and 4 Ba (2 at 2.92 and 2 at 3.04 Å). O2 has 1 Ta at 1.87 Å and 4 Ba (1 at 2.70, 1 at 2.77 and 2 at 2.98 Å). O3 has 2 Ta at 1.96 and 2.25 Å (171° apart) and 4 Ba (1 at 2.84, 2 at 2.93 and 1 at 3.35 Å). The shortest Ba–Ta distance is 3.58 Å and Ba–Ba 3.73 Å.", "Formation energy: −3.022 eV per atom, from bcc Ba (space group Im-3m), bcc Ta (space group Im-3m) and O₂ molecules.", "Magnetism: no moments survive from a start with parallel spins.", "Band gap (PBE): 3.15 eV, indirect, from A to Γ. At their nearest, the two edges' k-points lie 0.26 Å⁻¹ apart. The least direct gap is 3.18 eV, at A."]}, "run_times": {"this_calculation": ["VASP, PBE single point, 2 runs (24 atoms): 67 s (36 k-points, spin-polarised, light settings) and 75 s (75 k-points) on 32 vCPUs (Intel Xeon).", "The learned potential PET-OMat, finite-difference Hessian to precondition DFT's relaxation (24 atoms): 13 s on 4 vCPUs (Intel Xeon).", "VASP, PBE relaxation (24 atoms, 36 k-points, 3 steps): 2.5 min on 32 vCPUs (AMD EPYC).", "VASP, PBE single point with band energies (24 atoms, 36 k-points, bands at 56 k-points): 5.6 min on 32 vCPUs (AMD EPYC).", "Together these used 5.6 vCPU-hours."]}}